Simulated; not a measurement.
{"property": "hyperfine couplings of a paramagnetic defect, as ESR and ENDOR would see them", "host": "crystalline InGaZnO₄, with Ga and Zn ordered in rows", "formula": "InGaZnO4", "defect": "Tc on a site of Ga", "symbol": "Tc_Ga", "charge": 3, "spin_S": "1/2", "method": "Every coupling is calculated by DFT, and not measured, in the plane-wave PAW program VASP 6.6.1 (a patched build), with the tensors as in Szász, Hornos, Marsman and Gali (Phys. Rev. B 88, 075202). Each is under its method's name: the screened hybrid HSE06; DD-PBE0, an unscreened hybrid with a share of 1/ε∞ = 0.247 of exact exchange (with ε∞ from r²SCAN in our DFT code); the meta-GGA r²SCAN; or the GGA PBEsol. With less exact exchange a trapped carrier tends to spread further. The cell has 168 sites, on r²SCAN's lattice from our DFT code, with the Γ point alone, a cutoff of 405 eV and the PAW files Ga_d_GW, In_d, O, Tc_sv_GW and Zn_GW. The starting structure and the spin came from an earlier search over sites, shapes and spins, in r²SCAN and HSE06 in our DFT code. HSE06 relaxed it at that spin, aiming at forces under 0.05 eV/Å. Each method was then made self-consistent at that one structure and spin, from HSE06's orbitals. The contact term includes VASP's perturbative term for the core's polarisation at O and Tc, which VASP finds with a GGA's potential in every method. It leaves out the frozen core's polarisation at Ga, In and Zn. The calculation is scalar-relativistic, with no spin–orbit coupling, and so has no g shift and no orbital term. It has no vibrations either. Nuclear spins, moments and abundances are from EasySpin's table, after Stone (IAEA INDC(NDS)-0658 and 0650). For Zn the quadrupole moment is from Stone's later table (INDC(NDS)-0833).", "lab_check": "For transition-metal guests' own nuclei, the method missed its check against 28 measured couplings: HSE06's median error in a coupling's size was 39%, with 8 within 30%. DD-PBE0's was 39%, r²SCAN's 51% and PBEsol's 48%. Even the 16 d³ and d⁵ ions of V to Fe, which have little orbital moment, were all too small in size in HSE06, by 30 to 57%. The 5 d⁷ and d⁸ ions of Co, Ni and Cu, whose orbital term is left out, were all too large, by 15 to 216%. For nuclei other than transition-metal guests' own, the method passed its check against 73 measured couplings of 45 centres: HSE06's median error in a coupling's size was 7%, with 65 within 30%. DD-PBE0's was 7%, r²SCAN's 10% and PBEsol's 19%. HSE06's median error in 16 measured quadrupole couplings' sizes was 8%, and 58 of 71 centres had the point group of their source's model. Signs weren't checked, and many of the measured values were read from abstracts or from others' tables. Another 8 measured centres have no finished calculation.", "known_error": "In tests in HSE06 on a few centres, the largest coupling of the atom with the most spin changed by up to 7% in a cell twice as large (5 centres, in SiC, AlN, Si₃N₄ and HfO₂), by up to 3% with a higher cutoff and finer grids (9 centres), and by under 1% when relaxed further (10). In the first two of those tests, weaker couplings changed by up to 11% and 6%. All of those were at the Γ point. For five more centres in smaller cells of InGaZnO₄, In₂O₃ and ZnO, three of them at a mean-value point, the higher cutoff and finer grids changed none by over 4%. In narrower gaps the spin reaches further, and the errors are larger: for Se⁺ in Si, in PBEsol, 512 sites on a mesh changed the nearest Si's coupling by about 20%, and a weaker one by over a factor of two. Each PAW file was tested on a few small radicals or free ions, against all-electron X2C in PySCF in the same functional, with the coupling's operator by our own code. Each isotope below has VASP's error in a for the worst test with s-like spin, and for the worst with pure p or d spin, whose a comes from polarisation alone, where there was such a test. Those errors are percentages of the all-electron HSE06 value, and a positive one lies on the side away from zero. With p or d spin, much of r²SCAN's and PBEsol's difference from HSE06 in a is this error in the core's treatment, so b and the atoms' spins compare the functionals more fairly. The field gradients weren't tested in that way. Quadrupole couplings of B, Zn, Ga, Ge and In may be somewhat off. Searching 47 defects again, with three times the random moves, found a state that was over 0.1 eV lower at 5 of their 154 stable charges (3%), all in oxides.", "definitions": "Couplings are for H = S·A·I, with the state's whole spin S, and include the sign of the isotope's magnetic moment. The isotropic part a is the contact term. The axial part b is half of the dipolar principal value of largest size, so an axial tensor has a + 2b along its axis and a − b across it. At g = 2, 28.0 MHz splits a line by 1 mT. Vzz is the electric field gradient's principal value of largest size, and η is |Vxx − Vyy|/|Vzz|. In the methods other than HSE06, b and Vzz are from the principal values whose axes lie nearest to HSE06's. An atom's spin is the net spin, in electrons, of all the space that is nearer to it than to any other atom, so a vacancy's is shared among its neighbours. The parts by angular momentum are those within its PAW sphere, which misses much of a diffuse orbital and can take in some of a neighbour's. Places are in Å from the defect's middle. They and the axes are in the Cartesian frame of the primitive cell below. A small v is a vacancy.", "notes": ["Spin lies in the d shell of Tc. Except in high-spin d⁵ and octahedral d³, the missing orbital term can change its couplings by up to a factor of three, or even their sign.", "The energy changes little in HSE06 as the spin is shared otherwise among its atoms, so a real centre may share it otherwise, or show an average."], "structure_in_HSE06": {"in_words": "One Tc lies on a 5-fold site of Ga, with 5 O at 1.76 to 2.11 Å.", "atoms_as_element_x_y_z_spin": ["Tc 0.00 0.00 0.00 0.70", "O 0.10 -1.75 -0.16 0.02", "O -1.47 0.97 -0.17 0.02", "O 1.53 0.90 -0.14 0.13", "O 0.01 0.02 1.84 0.08", "O 0.08 0.04 -2.11 0.01"]}, "spin_on_all_atoms_by_element": {"HSE06": {"Ga": 0.01, "In": 0.01, "O": 0.28, "Tc": 0.7, "Zn": 0.0}, "DD-PBE0": {"Ga": 0.01, "In": 0.01, "O": 0.28, "Tc": 0.7, "Zn": 0.0}, "r²SCAN": {"Ga": 0.01, "In": 0.01, "O": 0.29, "Tc": 0.7, "Zn": 0.0}, "PBEsol": {"Ga": 0.01, "In": 0.01, "O": 0.34, "Tc": 0.64, "Zn": 0.0}}, "isotopes": {"⁹⁹Tc": {"I": "9/2", "γ/2π_MHz/T": 9.629, "Q_barn": -0.129, "natural_abundance_percent": 0.0, "tests_on_radicals": {"with pure d spin": {"all_electron_a_in_HSE06_MHz": -621, "VASP's_error_percent": {"HSE06": 1, "r²SCAN": 2, "PBEsol": 0}}}}, "¹⁷O": {"I": "5/2", "γ/2π_MHz/T": -5.774, "Q_barn": -0.0256, "natural_abundance_percent": 0.038, "tests_on_radicals": {"with s-like spin": {"all_electron_a_in_HSE06_MHz": -275, "VASP's_error_percent": {"HSE06": 3, "r²SCAN": 15, "PBEsol": 6}}, "with pure p spin": {"all_electron_a_in_HSE06_MHz": -58.8, "VASP's_error_percent": {"HSE06": 5, "r²SCAN": 69, "PBEsol": 19}}, "VASP's_error_in_b_in_HSE06_percent": 2}}, "⁶⁹Ga": {"I": "3/2", "γ/2π_MHz/T": 10.248, "Q_barn": 0.171, "natural_abundance_percent": 60.108, "tests_on_radicals": {"with s-like spin": {"all_electron_a_in_HSE06_MHz": 1783, "VASP's_error_percent": {"HSE06": -1, "r²SCAN": -3, "PBEsol": 0}}, "with pure p spin": {"all_electron_a_in_HSE06_MHz": -310, "VASP's_error_percent": {"HSE06": 22, "r²SCAN": 31, "PBEsol": 5}}, "VASP's_error_in_b_in_HSE06_percent": -2}}, "¹¹⁵In": {"I": "9/2", "γ/2π_MHz/T": 9.386, "Q_barn": 0.77, "natural_abundance_percent": 95.71, "tests_on_radicals": {"with s-like spin": {"all_electron_a_in_HSE06_MHz": 3007, "VASP's_error_percent": {"HSE06": -3, "r²SCAN": 0, "PBEsol": 1}}, "with pure p spin": {"all_electron_a_in_HSE06_MHz": -489, "VASP's_error_percent": {"HSE06": -3, "r²SCAN": 2, "PBEsol": -2}}, "VASP's_error_in_b_in_HSE06_percent": 0}}, "⁶⁷Zn": {"I": "5/2", "γ/2π_MHz/T": 2.669, "Q_barn": 0.122, "natural_abundance_percent": 4.1, "tests_on_radicals": {"with s-like spin": {"all_electron_a_in_HSE06_MHz": 577, "VASP's_error_percent": {"HSE06": -2, "r²SCAN": -1, "PBEsol": 0}}, "VASP's_error_in_b_in_HSE06_percent": 3}}}, "about_the_shells": "No symmetry was imposed on the runs. The approximate point group has those of the crystal's operations that keep the nearby atoms within 0.07 Å (0.2 Å in a flexible network, if its bonds match), and the main spins and their couplings within 15%, in HSE06 or on a mesh if one was run. Spins and tensors are averaged over it, since the supercell and its k-point often have less symmetry than the defect. Where they split like nuclei by more than that, the group found is too low. A shell is the nuclei of one element that lie about as far from the defect's middle and whose principal values match within about 5% of the largest, by symmetry or by chance. Its values are their mean, and its place, neighbours and axis are those of one of them. Only the defect's own atoms, those with the most spin and the most strongly coupled are given, and none that lies nearly as close to the defect's image in the next cell. The values are for one frozen structure, whose spin can be gathered on fewer atoms than ESR finds. A real centre that hops or tunnels between like distortions shows their average, and one on another of the host's sites may differ.", "approximate_point_group": "Cs", "shells": [{"nucleus": "⁹⁹Tc", "count": 1, "role": "the defect's own and the one with the most spin in HSE06", "place_Å": "0.00 0.00 0.00", "neighbours": "5 O at 1.76 to 2.11 Å", "spin_on_each_atom": {"HSE06": 0.703, "DD-PBE0": 0.703, "r²SCAN": 0.698, "PBEsol": 0.635}, "spin_in_its_sphere_in_HSE06": {"s": 0.003, "p": -0.001, "d": 0.685, "f": 0.001}, "isotropic_a_MHz": {"HSE06": -310, "DD-PBE0": -323, "r²SCAN": -300, "PBEsol": -205}, "core's_part_of_a_in_HSE06_MHz": -76.9, "axial_b_MHz": {"HSE06": -127, "DD-PBE0": -127, "r²SCAN": -116, "PBEsol": -116}, "principal_values_in_HSE06_MHz": [-565, -236, -130], "axis_of_b_in_HSE06": "-0.50 0.87 0.00", "quadrupole_coupling_eQVzz/h_MHz": {"HSE06": 37.4, "DD-PBE0": 37.4, "r²SCAN": 33.6, "PBEsol": 34.3}, "η_in_HSE06": 0.61}, {"nucleus": "¹⁷O", "count": 1, "place_Å": "1.53 0.90 -0.14", "from_the_nearest_atom_with_the_most_spin_Å": 1.78, "neighbours": "1 Tc at 1.78 Å and 2 Zn at 2.12 Å", "spin_on_each_atom": {"HSE06": 0.132, "DD-PBE0": 0.132, "r²SCAN": 0.133, "PBEsol": 0.139}, "spin_in_its_sphere_in_HSE06": {"s": 0.002, "p": 0.102}, "isotropic_a_MHz": {"HSE06": -11.3, "DD-PBE0": -11.1, "r²SCAN": -16.8, "PBEsol": -4.75}, "core's_part_of_a_in_HSE06_MHz": 18.4, "axial_b_MHz": {"HSE06": -24.8, "DD-PBE0": -24.8, "r²SCAN": -23.6, "PBEsol": -23.2}, "principal_values_in_HSE06_MHz": [-60.8, 13.8, 13.3], "axis_of_b_in_HSE06": "0.09 0.05 1.00", "quadrupole_coupling_eQVzz/h_MHz": {"HSE06": 5.97, "DD-PBE0": 5.98, "r²SCAN": 5.87, "PBEsol": 5.45}, "η_in_HSE06": 0.58}, {"nucleus": "¹⁷O", "count": 1, "place_Å": "0.01 0.02 1.84", "from_the_nearest_atom_with_the_most_spin_Å": 1.84, "neighbours": "1 Tc at 1.84 Å and 3 In at 2.34 to 2.38 Å", "spin_on_each_atom": {"HSE06": 0.076, "DD-PBE0": 0.076, "r²SCAN": 0.08, "PBEsol": 0.086}, "spin_in_its_sphere_in_HSE06": {"s": 0.001, "p": 0.052}, "isotropic_a_MHz": {"HSE06": -4.29, "DD-PBE0": -4.2, "r²SCAN": -9.24, "PBEsol": -1.4}, "core's_part_of_a_in_HSE06_MHz": 9.46, "axial_b_MHz": {"HSE06": -15.9, "DD-PBE0": -15.9, "r²SCAN": -14.9, "PBEsol": -14.1}, "principal_values_in_HSE06_MHz": [-36.1, 14.9, 8.32], "axis_of_b_in_HSE06": "0.87 0.50 -0.04", "quadrupole_coupling_eQVzz/h_MHz": {"HSE06": 2.89, "DD-PBE0": 2.87, "r²SCAN": 2.62, "PBEsol": 2.31}, "η_in_HSE06": 0.26}, {"nucleus": "⁶⁹Ga", "count": 1, "place_Å": "1.66 0.96 -2.69", "from_the_nearest_atom_with_the_most_spin_Å": 3.3, "neighbours": "4 O at 1.84 to 1.91 Å", "spin_on_each_atom": {"HSE06": 0.005, "DD-PBE0": 0.005, "r²SCAN": 0.006, "PBEsol": 0.008}, "spin_in_its_sphere_in_HSE06": {"s": 0.002, "p": 0.003, "d": 0.001}, "isotropic_a_MHz": {"HSE06": 29.6, "DD-PBE0": 29.6, "r²SCAN": 47.0, "PBEsol": 64.3}, "axial_b_MHz": {"HSE06": 2.46, "DD-PBE0": 2.47, "r²SCAN": 2.64, "PBEsol": 2.77}, "principal_values_in_HSE06_MHz": [34.5, 27.4, 26.8], "axis_of_b_in_HSE06": "-0.58 -0.34 0.74", "quadrupole_coupling_eQVzz/h_MHz": {"HSE06": 11.5, "DD-PBE0": 11.5, "r²SCAN": 10.9, "PBEsol": 11.0}, "η_in_HSE06": 0.58}, {"nucleus": "¹⁷O", "count": 2, "place_Å": "0.10 -1.75 -0.16", "from_the_nearest_atom_with_the_most_spin_Å": 1.76, "neighbours": "1 Tc at 1.76 Å, 1 Ga at 2.09 Å and 1 Zn at 2.23 Å", "spin_on_each_atom": {"HSE06": 0.022, "DD-PBE0": 0.022, "r²SCAN": 0.02, "PBEsol": 0.029}, "spin_in_its_sphere_in_HSE06": {"p": 0.009}, "isotropic_a_MHz": {"HSE06": -1.97, "DD-PBE0": -1.98, "r²SCAN": -3.9, "PBEsol": -1.29}, "core's_part_of_a_in_HSE06_MHz": 1.77, "axial_b_MHz": {"HSE06": -7.11, "DD-PBE0": -7.12, "r²SCAN": -6.48, "PBEsol": -6.09}, "principal_values_in_HSE06_MHz": [-16.2, 5.88, 4.4], "axis_of_b_in_HSE06": "0.44 -0.02 0.90", "quadrupole_coupling_eQVzz/h_MHz": {"HSE06": -3.27, "DD-PBE0": -3.26, "r²SCAN": -3.06, "PBEsol": -2.75}, "η_in_HSE06": 0.84}, {"nucleus": "¹¹⁵In", "count": 2, "place_Å": "0.02 -1.96 3.14", "from_the_nearest_atom_with_the_most_spin_Å": 3.7, "neighbours": "6 O at 2.11 to 2.37 Å", "spin_on_each_atom": {"HSE06": 0.001, "DD-PBE0": 0.001, "r²SCAN": 0.001, "PBEsol": 0.002}, "isotropic_a_MHz": {"HSE06": 6.07, "DD-PBE0": 5.97, "r²SCAN": 12.4, "PBEsol": 17.4}, "axial_b_MHz": {"HSE06": 1.01, "DD-PBE0": 1.01, "r²SCAN": 1.2, "PBEsol": 1.41}, "principal_values_in_HSE06_MHz": [8.09, 5.18, 4.95], "axis_of_b_in_HSE06": "0.12 -0.70 0.71", "quadrupole_coupling_eQVzz/h_MHz": {"HSE06": 188, "DD-PBE0": 188, "r²SCAN": 178, "PBEsol": 178}, "η_in_HSE06": 0.9}, {"nucleus": "⁶⁹Ga", "count": 2, "place_Å": "1.82 -2.93 -0.02", "from_the_nearest_atom_with_the_most_spin_Å": 3.44, "neighbours": "5 O at 1.84 to 2.09 Å", "spin_on_each_atom": {"HSE06": 0.001, "DD-PBE0": 0.001, "r²SCAN": 0.001, "PBEsol": 0.001}, "isotropic_a_MHz": {"HSE06": 6.02, "DD-PBE0": 5.96, "r²SCAN": 9.72, "PBEsol": 12.0}, "axial_b_MHz": {"HSE06": 0.57, "DD-PBE0": 0.57, "r²SCAN": 0.62, "PBEsol": 0.64}, "principal_values_in_HSE06_MHz": [7.16, 5.47, 5.43], "axis_of_b_in_HSE06": "-0.55 0.83 -0.01", "quadrupole_coupling_eQVzz/h_MHz": {"HSE06": 44.2, "DD-PBE0": 44.3, "r²SCAN": 42.5, "PBEsol": 42.2}, "η_in_HSE06": 0.41}, {"nucleus": "⁶⁷Zn", "count": 2, "place_Å": "-0.01 -1.93 -2.73", "from_the_nearest_atom_with_the_most_spin_Å": 3.34, "neighbours": "4 O at 1.91 to 2.07 Å", "spin_on_each_atom": {"HSE06": 0.001, "DD-PBE0": 0.001, "r²SCAN": 0.001, "PBEsol": 0.001}, "isotropic_a_MHz": {"HSE06": 1.51, "DD-PBE0": 1.5, "r²SCAN": 2.2, "PBEsol": 1.93}, "axial_b_MHz": {"HSE06": 0.14, "DD-PBE0": 0.14, "r²SCAN": 0.12, "PBEsol": 0.13}, "principal_values_in_HSE06_MHz": [1.79, 1.41, 1.33], "axis_of_b_in_HSE06": "-0.01 0.62 0.78", "quadrupole_coupling_eQVzz/h_MHz": {"HSE06": 12.4, "DD-PBE0": 12.5, "r²SCAN": 12.1, "PBEsol": 12.0}, "η_in_HSE06": 0.65}], "agreement_between_methods": {"about": "Each is against HSE06. The overlap is 1 − Σ|s − s′|/Σ(|s| + |s′|) over all atoms, and is 1 where their spins are the same. The counts and the mean are over the shells above that have a principal value of 5 MHz or more in HSE06, and the mean is of the changes' sizes, in the principal value whose axis lies nearest to that of HSE06's largest. DD-PBE0 has nearly HSE06's share of exact exchange in this host, so their agreement is little test.", "DD-PBE0": {"overlap_of_the_atoms'_spins": 1.0, "shells_with_the_same_sign_of_a": "7 of 7", "same_strongest_shell": true, "mean_change_in_the_largest_principal_value_percent": 1}, "r²SCAN": {"overlap_of_the_atoms'_spins": 0.98, "shells_with_the_same_sign_of_a": "7 of 7", "same_strongest_shell": true, "mean_change_in_the_largest_principal_value_percent": 30}, "PBEsol": {"overlap_of_the_atoms'_spins": 0.93, "shells_with_the_same_sign_of_a": "7 of 7", "same_strongest_shell": true, "mean_change_in_the_largest_principal_value_percent": 59}}, "host_crystal": {"space_group": "P2/m", "primitive_cell_Å": ["6.6346 0.0248 0.0275", "-1.6479 2.8543 0.0000", "1.6985 0.9806 8.6074"], "supercell_matrix": [[-2, -3, 1], [0, 3, -1], [-1, -3, -1]], "nearest_image_Å": 13.2}, "run_times": ["a rough start in PBEsol or PBEsol+U, an HSE06 relaxation, and the couplings in HSE06 and then in the three other methods, in VASP (168 atoms): 13,306 s on 32 vCPUs (AMD EPYC)."]}